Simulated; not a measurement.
{"material": "amorphous Zn₀.₆Zr₀.₄O₀.₈₅N₀.₃₇ on InGaAs₂", "family": "amorphous insulators on silicon, germanium and other cubic channels", "design": {"channel": "InGaAs2", "host": "Zn", "guest": "Zr", "share": 0.4, "nitrogen": 0.3}, "what": "one periodic stack of amorphous Zn₀.₆Zr₀.₄O₀.₈₅N₀.₃₇ and InGaAs₂(001), with two interfaces", "formula": "Ga24In24Zn45Zr30As40N30O72", "method": "A stack is periodic, with two abrupt interfaces on InGaAs₂(001), and has no native oxide, interlayer, hydrogen or fixed charge. Both of the channel's faces end in Ga and In. The insulator has just enough extra anions to take the electrons of the faces' cut bonds. The channel is an unstrained, ordered cell of eight atoms, and not a random alloy. The insulator was melted and quenched between the faces by the learned potential PET-MAD, with every mass set to 25 u, under restraints that keep the channel whole, its back bonds free of anions, the anions apart and the film unpolarised. Then r²SCAN relaxed it for up to about eight steps at one k-point, with the channel's inner planes held, and lined up the two sides by the potentials at their atoms. The insulator's edges are medians over 6 cells of the glass alone, which PET-MAD quenched and r²SCAN relaxed. They are from PBE0 with 1/ε∞ of exact exchange, in one snapshot of PET-MAD's zero-point and 300 K vibrations. The channel's edges are HSE06's at r²SCAN's lattice, with the valence edge raised as spin–orbit coupling raises r²SCAN's. The code is our DFT code, but for the channel's lattice and spin–orbit shift and the glass's ε∞, which are VASP's.", "check_against_measurements": {"summary": "This method failed its check, against internal photoemission from one group on 12 channels and photoemission from seven groups on silicon. Between channels, a change in the insulator's conduction edge over the channel's valence edge was 0.68 eV off (root mean square), where 0.5 was allowed and predicting no change gives 0.70. A change of insulator was 0.69 eV off for electrons, against 0.64, and 0.87 for holes, against 0.92. Without silica, both were about twice as far off as predicting no change. Against internal photoemission, the conduction edges of insulators other than silica lay 0.5 eV too low on silicon, on average, and 0.5 eV too high on germanium. Barriers for holes were 0.7 eV too high on average, and Al₂O₃'s and HfO₂'s on silicon 0.9 to 2.3 eV too high. Nine of the alloy channels weren't compared, SiGe among them. The channel's gap, which the barrier for electrons subtracts, is unchecked, as are the density, the permittivity and the bonds.", "properties": {}}, "caveats": ["The potential feels no long-range field, and it sets where the ions near the interface end up, and so the interface's dipole. Melting eight pairs again in r²SCAN moved their mean barriers by up to 0.7 eV, and the standard errors leave that out.", "A stack has a gap if r²SCAN gives it over 0.3 eV at its one k-point. The others are averaged in, and the mean is unsound if they are the majority.", "By our own rule, a cell is partly crystallised if its cations' strongest Bragg peak is over half a perfect crystal's. Glassy ones have 0.15 to 0.4 of it, and some lie between.", "The hybrid's gaps of these glasses can miss those of real films by about 2 eV either way. Silica's is 9.9 eV against a measured 8.9 (Afanas'ev and Stesmans, 2000)."], "this_stack": {"electron_barrier_ev": 2.044, "hole_barrier_ev": 0.799, "r2scan_gap_at_one_k_point_ev": 1.221}, "mean_of_all_stacks": {"electron_barrier_ev": 1.586, "hole_barrier_ev": 1.257, "percent_with_a_gap": 100.0}, "partly_crystallised": false, "strongest_bragg_peak_of_the_cations": 0.218, "mean_atom_of_the_channel_faces": {"bonds_to_insulator_anions": 1.875, "bonds_to_insulator_cations": 0.25, "bonds_along_the_face": 0.0, "share_with_under_four_bonds": 0.188}, "largest_force_left_ev_angstrom": 0.111, "quench_ps": 15.0, "structure_from_learned_potential": {"lattice_angstrom": [[11.782, 0.0, 0.0], [0.0, 11.782, 0.0], [0.0, 0.0, 34.42]], "sites_fractional": [["Ga", 0.996, 0.019, 0.4209], ["In", 0.2705, 0.2853, 0.4313], ["Ga", 0.024, 0.4972, 0.4206], ["In", 0.2426, 0.802, 0.4366], ["Ga", 0.5145, 0.005, 0.4275], ["In", 0.7183, 0.2564, 0.4329], ["Ga", 0.4872, 0.5224, 0.4322], ["In", 0.7937, 0.7725, 0.4298], ["As", 0.1268, 0.3683, 0.3809], ["As", 0.3927, 0.1374, 0.3893], ["As", 0.115, 0.8891, 0.3821], ["As", 0.372, 0.6506, 0.3913], ["As", 0.6046, 0.3903, 0.387], ["As", 0.8739, 0.1501, 0.3873], ["As", 0.6278, 0.8708, 0.3884], ["As", 0.8963, 0.6254, 0.3846], ["Ga", 0.9994, 0.251, 0.3407], ["In", 0.2606, 0.0111, 0.343], ["Ga", 0.0062, 0.754, 0.3408], ["In", 0.2596, 0.5124, 0.343], ["Ga", 0.5029, 0.2559, 0.3429], ["In", 0.7536, 0.0053, 0.3437], ["Ga", 0.4999, 0.7524, 0.3444], ["In", 0.7508, 0.5001, 0.343], ["As", 0.1151, 0.125, 0.2995], ["As", 0.385, 0.375, 0.2995], ["As", 0.1151, 0.625, 0.2995], ["As", 0.385, 0.875, 0.2995], ["As", 0.6151, 0.125, 0.2995], ["As", 0.885, 0.375, 0.2995], ["As", 0.6151, 0.625, 0.2995], ["As", 0.885, 0.875, 0.2995], ["Ga", 0.0, 0.0, 0.2567], ["In", 0.25, 0.25, 0.2567], ["Ga", 0.0, 0.5, 0.2567], ["In", 0.25, 0.75, 0.2567], ["Ga", 0.5, 0.0, 0.2567], ["In", 0.75, 0.25, 0.2567], ["Ga", 0.5, 0.5, 0.2567], ["In", 0.75, 0.75, 0.2567], ["As", 0.1151, 0.375, 0.2139], ["As", 0.385, 0.125, 0.2139], ["As", 0.1151, 0.875, 0.2139], ["As", 0.385, 0.625, 0.2139], ["As", 0.6151, 0.375, 0.2139], ["As", 0.885, 0.125, 0.2139], ["As", 0.6151, 0.875, 0.2139], ["As", 0.885, 0.625, 0.2139], ["Ga", 0.0, 0.25, 0.1711], ["In", 0.25, 0.0, 0.1711], ["Ga", 0.0, 0.75, 0.1711], ["In", 0.25, 0.5, 0.1711], ["Ga", 0.5, 0.25, 0.1711], ["In", 0.75, 0.0, 0.1711], ["Ga", 0.5, 0.75, 0.1711], ["In", 0.75, 0.5, 0.1711], ["As", 0.1151, 0.125, 0.1284], ["As", 0.385, 0.375, 0.1284], ["As", 0.1151, 0.625, 0.1284], ["As", 0.385, 0.875, 0.1284], ["As", 0.6151, 0.125, 0.1284], ["As", 0.885, 0.375, 0.1284], ["As", 0.6151, 0.625, 0.1284], ["As", 0.885, 0.875, 0.1284], ["Ga", 0.995, 0.003, 0.086], ["In", 0.258, 0.2462, 0.0852], ["Ga", 0.9954, 0.5015, 0.0864], ["In", 0.2482, 0.7541, 0.0868], ["Ga", 0.4977, 0.0033, 0.0845], ["In", 0.7455, 0.256, 0.0853], ["Ga", 0.5017, 0.499, 0.0845], ["In", 0.7569, 0.7451, 0.085], ["As", 0.1169, 0.3778, 0.0464], ["As", 0.398, 0.135, 0.0358], ["As", 0.1104, 0.8771, 0.0437], ["As", 0.3952, 0.6419, 0.0455], ["As", 0.6176, 0.3736, 0.0382], ["As", 0.881, 0.1312, 0.0425], ["As", 0.6303, 0.8865, 0.0442], ["As", 0.8863, 0.6181, 0.0385], ["Ga", 0.0083, 0.2517, 0.004], ["In", 0.2152, 0.0415, 0.01], ["Ga", 0.0234, 0.7318, 0.0001], ["In", 0.2389, 0.527, 0.0121], ["Ga", 0.5373, 0.2439, 0.9838], ["In", 0.7389, 0.0257, 0.9965], ["Ga", 0.5366, 0.7572, 0.0006], ["In", 0.7242, 0.5247, 0.9933], ["Zr", 0.6832, 0.0412, 0.5101], ["O", 0.8391, 0.3506, 0.8027], ["O", 0.2963, 0.0627, 0.5306], ["O", 0.7437, 0.7523, 0.7909], ["Zr", 0.0589, 0.0375, 0.8462], ["O", 0.0502, 0.5145, 0.6239], ["N", 0.102, 0.4328, 0.7151], ["O", 0.9532, 0.8055, 0.9611], ["Zr", 0.2648, 0.9843, 0.7053], ["Zn", 0.4866, 0.3183, 0.8286], ["Zn", 0.3595, 0.3824, 0.5032], ["O", 0.2773, 0.3102, 0.7743], ["Zr", 0.8858, 0.8775, 0.9166], ["O", 0.2508, 0.8842, 0.7571], ["Zn", 0.1317, 0.4258, 0.8464], ["O", 0.9036, 0.0442, 0.6073], ["N", 0.3924, 0.2206, 0.6086], ["Zn", 0.7559, 0.983, 0.6416], ["N", 0.6887, 0.2261, 0.6306], ["Zn", 0.6601, 0.6917, 0.6087], ["Zn", 0.5599, 0.298, 0.5384], ["O", 0.2538, 0.6439, 0.7466], ["Zn", 0.1456, 0.2122, 0.7782], ["Zr", 0.7346, 0.2099, 0.69], ["O", 0.1136, 0.5008, 0.7933], ["Zn", 0.5207, 0.9227, 0.6353], ["Zn", 0.859, 0.7088, 0.6596], ["N", 0.462, 0.4268, 0.5403], ["O", 0.0247, 0.1629, 0.8833], ["Zr", 0.0013, 0.9157, 0.495], ["N", 0.8477, 0.064, 0.6863], ["Zn", 0.3257, 0.1527, 0.6534], ["Zn", 0.4733, 0.4983, 0.6751], ["O", 0.4151, 0.2343, 0.8666], ["Zr", 0.344, 0.8575, 0.8671], ["Zn", 0.7237, 0.5417, 0.4749], ["Zn", 0.1472, 0.661, 0.7969], ["Zn", 0.2272, 0.736, 0.5284], ["O", 0.0417, 0.2219, 0.6523], ["Zn", 0.0272, 0.3317, 0.6111], ["O", 0.4962, 0.6869, 0.8825], ["N", 0.743, 0.5262, 0.9299], ["Zn", 0.533, 0.9901, 0.9396], ["O", 0.8693, 0.5399, 0.7494], ["Zn", 0.7622, 0.7677, 0.8419], ["Zn", 0.65, 0.3864, 0.9142], ["O", 0.6367, 0.0992, 0.4555], ["Zr", 0.9064, 0.4486, 0.9219], ["Zn", 0.7314, 0.7774, 0.5264], ["O", 0.543, 0.4207, 0.6316], ["N", 0.9839, 0.6955, 0.6952], ["O", 0.9911, 0.9077, 0.8728], ["Zr", 0.9077, 0.0998, 0.7608], ["O", 0.8921, 0.9118, 0.4471], ["N", 0.5414, 0.3332, 0.7787], ["O", 0.612, 0.8908, 0.4985], ["O", 0.6416, 0.9816, 0.6011], ["Zn", 0.7392, 0.5059, 0.7147], ["O", 0.7664, 0.7639, 0.7088], ["Zn", 0.9546, 0.1361, 0.5641], ["Zn", 0.4169, 0.3957, 0.5933], ["Zr", 0.3614, 0.3565, 0.905], ["O", 0.0875, 0.9683, 0.7037], ["Zn", 0.3031, 0.0032, 0.7969], ["Zn", 0.2386, 0.2409, 0.5901], ["O", 0.1983, 0.0458, 0.6416], ["O", 0.9771, 0.3258, 0.9575], ["O", 0.0483, 0.9883, 0.5462], ["Zr", 0.2433, 0.4708, 0.7451], ["N", 0.2249, 0.2905, 0.4922], ["O", 0.1461, 0.5754, 0.5386], ["Zn", 0.555, 0.5563, 0.5335], ["N", 0.0578, 0.507, 0.4712], ["O", 0.9565, 0.7195, 0.5608], ["Zr", 0.628, 0.6879, 0.9198], ["Zn", 0.3652, 0.9427, 0.5045], ["N", 0.5289, 0.7476, 0.6418], ["N", 0.008, 0.2345, 0.7441], ["O", 0.1034, 0.1431, 0.981], ["O", 0.2349, 0.4115, 0.5771], ["Zn", 0.1003, 0.7927, 0.6791], ["O", 0.2775, 0.7187, 0.8265], ["N", 0.5049, 0.3532, 0.9449], ["O", 0.8335, 0.9121, 0.5303], ["O", 0.4851, 0.4478, 0.868], ["O", 0.3891, 0.0677, 0.7545], ["N", 0.6121, 0.6987, 0.5546], ["O", 0.7558, 0.3796, 0.4782], ["N", 0.2543, 0.4904, 0.8773], ["Zn", 0.9148, 0.5677, 0.59], ["Zn", 0.4721, 0.5017, 0.9673], ["O", 0.3865, 0.4132, 0.4485], ["Zr", 0.7219, 0.3964, 0.62], ["Zr", 0.5955, 0.7419, 0.6977], ["Zr", 0.4139, 0.2613, 0.7384], ["O", 0.9319, 0.4948, 0.5381], ["Zn", 0.4288, 0.0925, 0.5698], ["O", 0.6346, 0.9325, 0.6828], ["Zn", 0.524, 0.7495, 0.4871], ["Zr", 0.3931, 0.5848, 0.851], ["O", 0.2602, 0.176, 0.7043], ["O", 0.8164, 0.017, 0.9395], ["O", 0.5684, 0.8312, 0.952], ["Zn", 0.1122, 0.2721, 0.7001], ["Zr", 0.1993, 0.5643, 0.5986], ["O", 0.0509, 0.8857, 0.6254], ["Zn", 0.5163, 0.4876, 0.7555], ["O", 0.3272, 0.5606, 0.6371], ["O", 0.3959, 0.9292, 0.5908], ["Zr", 0.3681, 0.7495, 0.7719], ["O", 0.8069, 0.8193, 0.622], ["N", 0.3864, 0.4173, 0.7148], ["O", 0.2642, 0.7404, 0.9028], ["O", 0.6875, 0.3954, 0.5597], ["O", 0.1514, 0.6563, 0.9826], ["Zn", 0.5263, 0.2438, 0.6469], ["N", 0.5766, 0.6212, 0.9769], ["O", 0.8278, 0.68, 0.4845], ["N", 0.5708, 0.5978, 0.4717], ["N", 0.6159, 0.1173, 0.9621], ["O", 0.3048, 0.4958, 0.9545], ["Zn", 0.6003, 0.8463, 0.7843], ["N", 0.2406, 0.9957, 0.8492], ["N", 0.5904, 0.5699, 0.7129], ["O", 0.7836, 0.5811, 0.6257], ["O", 0.2266, 0.7379, 0.5856], ["O", 0.4509, 0.8538, 0.8184], ["O", 0.0599, 0.3014, 0.8175], ["Zr", 0.9009, 0.2663, 0.8509], ["Zn", 0.3231, 0.1067, 0.8827], ["Zn", 0.3706, 0.7139, 0.6514], ["Zr", 0.8857, 0.7159, 0.7516], ["O", 0.097, 0.0503, 0.7867], ["O", 0.0246, 0.5706, 0.9232], ["N", 0.4939, 0.8191, 0.7379], ["O", 0.9051, 0.9195, 0.7553], ["Zn", 0.6689, 0.1367, 0.586], ["O", 0.8753, 0.3539, 0.5937], ["Zn", 0.0976, 0.2156, 0.9294], ["Zr", 0.2308, 0.8953, 0.614], ["Zr", 0.1072, 0.3977, 0.5206], ["O", 0.3955, 0.9165, 0.4509], ["N", 0.0768, 0.0486, 0.4679], ["Zn", 0.7397, 0.1619, 0.9241], ["Zr", 0.837, 0.3425, 0.5313], ["N", 0.1177, 0.7794, 0.487], ["O", 0.9034, 0.1095, 0.8207], ["O", 0.2555, 0.2286, 0.9184], ["N", 0.7578, 0.7794, 0.8939], ["Zr", 0.1509, 0.1377, 0.5139], ["Zr", 0.0085, 0.0554, 0.6563], ["Zn", 0.4859, 0.8013, 0.568], ["Zr", 0.0026, 0.635, 0.5056], ["N", 0.7785, 0.291, 0.8949], ["Zr", 0.1896, 0.6033, 0.9234], ["N", 0.2578, 0.8263, 0.6671], ["O", 0.7722, 0.3785, 0.6816], ["Zr", 0.9236, 0.8753, 0.5843], ["Zr", 0.5359, 0.016, 0.7234], ["O", 0.0243, 0.7519, 0.783], ["O", 0.9824, 0.2893, 0.5051], ["O", 0.4138, 0.9725, 0.9043], ["O", 0.8046, 0.162, 0.5369], ["Zr", 0.9821, 0.3964, 0.7683], ["Zn", 0.075, 0.8984, 0.7597], ["Zn", 0.7769, 0.9381, 0.7191], ["N", 0.0959, 0.2348, 0.5648], ["N", 0.5553, 0.188, 0.7029], ["Zn", 0.6966, 0.306, 0.7815], ["O", 0.4354, 0.5872, 0.7941], ["O", 0.6604, 0.9862, 0.7619], ["N", 0.5657, 0.1357, 0.5395], ["O", 0.7703, 0.1967, 0.7491], ["Zn", 0.0437, 0.5492, 0.6839], ["O", 0.9735, 0.4141, 0.8714], ["O", 0.385, 0.7841, 0.5191], ["O", 0.4124, 0.0039, 0.6752]]}, "structure_after_r2scan": {"lattice_angstrom": [[11.782, 0.0, 0.0], [0.0, 11.782, 0.0], [0.0, 0.0, 34.42]], "sites_fractional": [["Ga", 0.9876, 0.0079, 0.4216], ["In", 0.2679, 0.2755, 0.431], ["Ga", 0.01, 0.4874, 0.4181], ["In", 0.2024, 0.753, 0.432], ["Ga", 0.5265, 0.0004, 0.4245], ["In", 0.7167, 0.2454, 0.4308], ["Ga", 0.4812, 0.5077, 0.4307], ["In", 0.764, 0.7766, 0.4383], ["As", 0.1243, 0.361, 0.3803], ["As", 0.3927, 0.1305, 0.3891], ["As", 0.1057, 0.8817, 0.3805], ["As", 0.3674, 0.6418, 0.3901], ["As", 0.6026, 0.3819, 0.3857], ["As", 0.8751, 0.1448, 0.3865], ["As", 0.6288, 0.8649, 0.3836], ["As", 0.8842, 0.631, 0.3881], ["Ga", 0.9978, 0.2483, 0.3402], ["In", 0.2576, 0.0056, 0.3441], ["Ga", 0.9971, 0.7462, 0.341], ["In", 0.2538, 0.5053, 0.3427], ["Ga", 0.4995, 0.2506, 0.3425], ["In", 0.7543, 0.0036, 0.3428], ["Ga", 0.4966, 0.7508, 0.3436], ["In", 0.7511, 0.5007, 0.3443], ["As", 0.1151, 0.125, 0.2995], ["As", 0.385, 0.375, 0.2995], ["As", 0.1151, 0.625, 0.2995], ["As", 0.385, 0.875, 0.2995], ["As", 0.6151, 0.125, 0.2995], ["As", 0.885, 0.375, 0.2995], ["As", 0.6151, 0.625, 0.2995], ["As", 0.885, 0.875, 0.2995], ["Ga", 0.0, 0.0, 0.2567], ["In", 0.25, 0.25, 0.2567], ["Ga", 0.0, 0.5, 0.2567], ["In", 0.25, 0.75, 0.2567], ["Ga", 0.5, 0.0, 0.2567], ["In", 0.75, 0.25, 0.2567], ["Ga", 0.5, 0.5, 0.2567], ["In", 0.75, 0.75, 0.2567], ["As", 0.1151, 0.375, 0.2139], ["As", 0.385, 0.125, 0.2139], ["As", 0.1151, 0.875, 0.2139], ["As", 0.385, 0.625, 0.2139], ["As", 0.6151, 0.375, 0.2139], ["As", 0.885, 0.125, 0.2139], ["As", 0.6151, 0.875, 0.2139], ["As", 0.885, 0.625, 0.2139], ["Ga", 0.0, 0.25, 0.1711], ["In", 0.25, 0.0, 0.1711], ["Ga", 0.0, 0.75, 0.1711], ["In", 0.25, 0.5, 0.1711], ["Ga", 0.5, 0.25, 0.1711], ["In", 0.75, 0.0, 0.1711], ["Ga", 0.5, 0.75, 0.1711], ["In", 0.75, 0.5, 0.1711], ["As", 0.1151, 0.125, 0.1284], ["As", 0.385, 0.375, 0.1284], ["As", 0.1151, 0.625, 0.1284], ["As", 0.385, 0.875, 0.1284], ["As", 0.6151, 0.125, 0.1284], ["As", 0.885, 0.375, 0.1284], ["As", 0.6151, 0.625, 0.1284], ["As", 0.885, 0.875, 0.1284], ["Ga", 0.9978, 0.9985, 0.0854], ["In", 0.2585, 0.2443, 0.0853], ["Ga", 0.9969, 0.4985, 0.0862], ["In", 0.2495, 0.7523, 0.0865], ["Ga", 0.5003, 0.9994, 0.0846], ["In", 0.7491, 0.2514, 0.0853], ["Ga", 0.5048, 0.4953, 0.0841], ["In", 0.7595, 0.7415, 0.0848], ["As", 0.1136, 0.3701, 0.0465], ["As", 0.398, 0.1288, 0.037], ["As", 0.1082, 0.8673, 0.0426], ["As", 0.3942, 0.6356, 0.0455], ["As", 0.6163, 0.3637, 0.0387], ["As", 0.8784, 0.1202, 0.0424], ["As", 0.6265, 0.876, 0.0443], ["As", 0.8835, 0.609, 0.0386], ["Ga", 0.0058, 0.2404, 0.0046], ["In", 0.2186, 0.0304, 0.0098], ["Ga", 0.0222, 0.7168, 0.9993], ["In", 0.2404, 0.515, 0.0122], ["Ga", 0.5338, 0.2269, 0.9847], ["In", 0.7374, 0.0095, 0.9962], ["Ga", 0.5352, 0.7425, 0.0004], ["In", 0.7241, 0.5091, 0.9922], ["Zr", 0.6954, 0.0182, 0.5065], ["O", 0.8457, 0.3152, 0.8024], ["O", 0.2958, 0.038, 0.5286], ["O", 0.7652, 0.705, 0.792], ["Zr", 0.0593, 0.0087, 0.8465], ["O", 0.0539, 0.4749, 0.6201], ["N", 0.1138, 0.3919, 0.7141], ["O", 0.9479, 0.7893, 0.9612], ["Zr", 0.2742, 0.949, 0.7041], ["Zn", 0.4935, 0.2813, 0.8315], ["Zn", 0.3594, 0.357, 0.5052], ["O", 0.2833, 0.268, 0.7731], ["Zr", 0.8823, 0.8595, 0.9161], ["O", 0.2603, 0.849, 0.756], ["Zn", 0.136, 0.3861, 0.8475], ["O", 0.9071, 0.0113, 0.6062], ["N", 0.3987, 0.185, 0.6074], ["Zn", 0.7585, 0.9394, 0.6419], ["N", 0.6888, 0.182, 0.63], ["Zn", 0.6502, 0.6404, 0.6079], ["Zn", 0.5573, 0.2619, 0.5404], ["O", 0.2675, 0.6022, 0.7493], ["Zn", 0.1517, 0.1691, 0.7786], ["Zr", 0.7446, 0.1669, 0.6889], ["O", 0.1231, 0.4564, 0.7934], ["Zn", 0.5228, 0.869, 0.6366], ["Zn", 0.8619, 0.6661, 0.658], ["N", 0.4723, 0.4022, 0.5393], ["O", 0.0173, 0.1296, 0.8858], ["Zr", 0.9963, 0.8966, 0.4945], ["N", 0.8542, 0.023, 0.685], ["Zn", 0.3118, 0.1325, 0.65], ["Zn", 0.5133, 0.4432, 0.6819], ["O", 0.4149, 0.2045, 0.8695], ["Zr", 0.3367, 0.8293, 0.8699], ["Zn", 0.717, 0.524, 0.4717], ["Zn", 0.1574, 0.6173, 0.7971], ["Zn", 0.2224, 0.7118, 0.5231], ["O", 0.0497, 0.1808, 0.6511], ["Zn", 0.0379, 0.2987, 0.611], ["O", 0.4888, 0.6644, 0.8846], ["N", 0.7388, 0.5071, 0.929], ["Zn", 0.53, 0.9733, 0.94], ["O", 0.8887, 0.4959, 0.7488], ["Zn", 0.7775, 0.7303, 0.8429], ["Zn", 0.6407, 0.3695, 0.9107], ["O", 0.642, 0.0878, 0.4531], ["Zr", 0.9003, 0.4242, 0.9203], ["Zn", 0.7252, 0.7513, 0.5278], ["O", 0.5624, 0.3904, 0.6322], ["N", 0.9898, 0.6526, 0.6924], ["O", 0.988, 0.8785, 0.872], ["Zr", 0.9094, 0.0584, 0.7625], ["O", 0.8804, 0.909, 0.4477], ["N", 0.5461, 0.2933, 0.7812], ["O", 0.6536, 0.8512, 0.4847], ["O", 0.6404, 0.9317, 0.6028], ["Zn", 0.7613, 0.4559, 0.7145], ["O", 0.7779, 0.7201, 0.709], ["Zn", 0.9519, 0.1221, 0.5684], ["Zn", 0.4425, 0.4178, 0.5943], ["Zr", 0.3591, 0.3279, 0.9071], ["O", 0.0949, 0.9229, 0.7023], ["Zn", 0.324, 0.9628, 0.7988], ["Zn", 0.2574, 0.2346, 0.585], ["O", 0.2092, 0.0034, 0.6434], ["O", 0.972, 0.3075, 0.9574], ["O", 0.0506, 0.9626, 0.5442], ["Zr", 0.2531, 0.4294, 0.7451], ["N", 0.2279, 0.2658, 0.4907], ["O", 0.1435, 0.5536, 0.5323], ["Zn", 0.5455, 0.5418, 0.5252], ["N", 0.0465, 0.4804, 0.4684], ["O", 0.9581, 0.6852, 0.5599], ["Zr", 0.625, 0.6707, 0.92], ["Zn", 0.358, 0.9262, 0.4982], ["N", 0.5355, 0.6954, 0.6452], ["N", 0.0125, 0.1935, 0.7446], ["O", 0.1022, 0.1318, 0.9832], ["O", 0.2317, 0.3913, 0.5656], ["Zn", 0.1084, 0.7504, 0.6784], ["O", 0.2828, 0.6772, 0.8288], ["N", 0.5012, 0.3349, 0.9467], ["O", 0.8351, 0.8822, 0.5309], ["O", 0.4936, 0.4161, 0.8709], ["O", 0.4, 0.0309, 0.7543], ["N", 0.6062, 0.671, 0.5544], ["O", 0.7577, 0.3643, 0.4755], ["N", 0.2569, 0.4591, 0.8781], ["Zn", 0.9173, 0.5401, 0.5885], ["Zn", 0.4716, 0.4848, 0.9673], ["O", 0.3811, 0.4032, 0.4494], ["Zr", 0.7356, 0.347, 0.6177], ["Zr", 0.6065, 0.6958, 0.7], ["Zr", 0.4249, 0.2218, 0.7388], ["O", 0.9313, 0.4613, 0.5373], ["Zn", 0.4243, 0.055, 0.5688], ["O", 0.6425, 0.8846, 0.6841], ["Zn", 0.5117, 0.7519, 0.4731], ["Zr", 0.3994, 0.5517, 0.8521], ["O", 0.2683, 0.1354, 0.7033], ["O", 0.8096, 0.9981, 0.9392], ["O", 0.5723, 0.8155, 0.9525], ["Zn", 0.1135, 0.2304, 0.7002], ["Zr", 0.1939, 0.5382, 0.5913], ["O", 0.0578, 0.8542, 0.623], ["Zn", 0.5322, 0.4521, 0.7608], ["O", 0.3372, 0.5223, 0.6217], ["O", 0.3989, 0.8906, 0.5893], ["Zr", 0.3749, 0.718, 0.7745], ["O", 0.8191, 0.7845, 0.6223], ["N", 0.3985, 0.379, 0.7151], ["O", 0.2485, 0.7195, 0.9046], ["O", 0.6945, 0.3454, 0.5589], ["O", 0.1462, 0.6365, 0.9821], ["Zn", 0.5262, 0.2034, 0.6467], ["N", 0.5755, 0.6052, 0.9776], ["O", 0.8228, 0.6559, 0.4843], ["N", 0.5677, 0.592, 0.4669], ["N", 0.6117, 0.1004, 0.9633], ["O", 0.3028, 0.4765, 0.9556], ["Zn", 0.6351, 0.8004, 0.7795], ["N", 0.238, 0.969, 0.849], ["N", 0.6157, 0.5246, 0.7177], ["O", 0.7852, 0.5388, 0.6225], ["O", 0.2232, 0.7101, 0.5799], ["O", 0.4316, 0.8345, 0.8194], ["O", 0.0662, 0.2563, 0.8197], ["Zr", 0.9, 0.2337, 0.852], ["Zn", 0.3181, 0.0781, 0.8836], ["Zn", 0.3768, 0.6625, 0.6499], ["Zr", 0.9021, 0.6709, 0.7499], ["O", 0.0882, 0.0114, 0.7869], ["O", 0.0197, 0.5454, 0.9218], ["N", 0.5113, 0.7724, 0.7422], ["O", 0.9125, 0.8811, 0.7551], ["Zn", 0.6505, 0.0864, 0.5885], ["O", 0.8846, 0.2894, 0.5889], ["Zn", 0.0919, 0.1909, 0.9299], ["Zr", 0.2375, 0.8553, 0.6137], ["Zr", 0.1071, 0.3733, 0.5175], ["O", 0.4363, 0.8991, 0.4516], ["N", 0.0754, 0.0269, 0.4669], ["Zn", 0.7305, 0.1448, 0.9241], ["Zr", 0.8389, 0.31, 0.5272], ["N", 0.102, 0.7516, 0.4839], ["O", 0.8985, 0.0771, 0.8217], ["O", 0.2518, 0.2008, 0.9197], ["N", 0.7566, 0.7572, 0.8939], ["Zr", 0.1464, 0.1142, 0.5144], ["Zr", 0.0165, 0.0143, 0.6553], ["Zn", 0.4806, 0.7739, 0.5611], ["Zr", 0.9896, 0.6084, 0.5038], ["N", 0.7724, 0.2705, 0.8937], ["Zr", 0.1842, 0.5766, 0.923], ["N", 0.2647, 0.7764, 0.6645], ["O", 0.7901, 0.3335, 0.6784], ["Zr", 0.9271, 0.8448, 0.5835], ["Zr", 0.5456, 0.9763, 0.7238], ["O", 0.0391, 0.7109, 0.7803], ["O", 0.989, 0.2555, 0.5037], ["O", 0.4081, 0.9446, 0.9067], ["O", 0.8131, 0.1285, 0.5265], ["Zr", 0.9914, 0.3537, 0.7692], ["Zn", 0.0842, 0.8616, 0.7589], ["Zn", 0.7898, 0.8939, 0.7171], ["N", 0.1056, 0.2091, 0.5648], ["N", 0.562, 0.1468, 0.7027], ["Zn", 0.7021, 0.2653, 0.7821], ["O", 0.4522, 0.5565, 0.797], ["O", 0.6757, 0.9493, 0.7613], ["N", 0.5693, 0.0947, 0.5382], ["O", 0.7755, 0.1623, 0.7478], ["Zn", 0.052, 0.5071, 0.6839], ["O", 0.9742, 0.3825, 0.871], ["O", 0.3786, 0.7648, 0.5121], ["O", 0.4243, 0.9478, 0.6777]]}, "definitions": "The barrier for holes is the channel's valence edge less the insulator's, and that for electrons is the insulator's conduction edge less the channel's. By our own rule, the glass's valence edge passes over one filled level for every 20 anions, which in oxides usually puts it 0.2 to 0.7 eV under the highest, and with nitrogen can put it further. Its conduction edge passes over up to as many empty levels that are spread over fewer than ten atoms.", "run_times": ["r²SCAN and HSE06 on the channel's crystal in our DFT code (8 atoms): 279 s on 16 vCPUs (AMD EPYC).", "melt, quench and vibrations of the glass with PET-MAD, 6 runs (122 atoms): 2,447 to 2,571 s each on 4 vCPUs (AMD EPYC).", "r²SCAN relaxation of the glass in our DFT code, 6 runs (122 atoms): 163 to 595 s each on 16 vCPUs (AMD EPYC, Intel Xeon).", "levels of the glass in our DFT code, once with HSE06 and twice with dielectric-dependent PBE0, 6 runs (122 atoms): 713 to 1,082 s each on 16 vCPUs (Intel Xeon).", "melt and quench of the insulator on the channel with PET-MAD, 10 runs (265 atoms): 601 to 1,542 s each on 16 vCPUs (AMD EPYC, Intel Xeon).", "r²SCAN relaxation of the stack in our DFT code, 10 runs (265 atoms): 238 to 955 s each on 16 vCPUs (AMD EPYC, Intel Xeon)."]}